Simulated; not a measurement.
{"formula": "Hf2Zn", "space_group": "I4/mmm", "property": "plasma frequency and Fermi velocity", "method": {"name": "r²SCAN", "program": "The DFT code and BoltzTraP2 26.3.1", "known_error": "In our tests on 28 metals, its plasma frequencies missed the measured ones by 13% in the median and were mostly too high, most of all in the magnets Fe and FeSn, at 1.7 and 2.6 times the measured."}, "notes": ["BoltzTraP2 interpolated the bands from 278 irreducible k-points. The sums over the Fermi surface are at 300 K, without spin–orbit coupling. The plasma frequency is Drude's, unscreened. All electrons are taken to have one mean free path λ, which isn't calculated. Correlations that make electrons heavier are left out."], "values": {"plasma_frequency_eV": 4.33, "rms_fermi_velocity_1e5_m_per_s": 4.58, "resistivity_times_mean_free_path_1e-16_ohm_m2": 12.7, "lowest_plasma_frequency_eV": 3.29, "highest_plasma_frequency_eV": 4.77, "resistivity_times_mean_free_path_along_best_axis_1e-16_ohm_m2": 10.6, "resistivity_times_mean_free_path_along_worst_axis_1e-16_ohm_m2": 21.0}, "structure": {"cell": {"a": 3.234, "c": 11.2}, "sites": [["Hf", "4e", 0, 0, 0.3416], ["Zn", "2a", 0, 0, 0]], "relaxed_in": "r²SCAN", "starting_structure": "a calculated one from the Materials Project"}, "ground_state": {"method": "r²SCAN", "program": "dft", "energy_above_hull_meV_per_atom": 0, "magnetic_order": "none"}, "notes_on_the_results": {"notes": ["The plasma frequency is 4.77 eV in the ab plane and 3.29 along c, with a root mean square of 4.33.", "The resistivity times λ is 10.6 × 10⁻¹⁶ Ω m² in the ab plane and 21.0 along c, with a harmonic mean of 12.7."]}, "run_times": {"this_property": ["r²SCAN single point with band energies, 3 runs (3 atoms, 800 k-points): from 4 s (bands at 117 k-points) to 13 s (bands at 320 k-points) on 4 vCPUs, summing to 25 s.", "BoltzTraP2, band interpolation and Boltzmann transport, 2 runs (3 atoms, 2 bands): 4 s (117 irreducible k-points) and 4 s (278 irreducible k-points) on 4 vCPUs (Intel Xeon).", "Together these used 2.2 vCPU-minutes."]}}